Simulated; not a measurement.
{"formula": "BiB2O4(OH)", "space_group": "P3_1", "property": "infrared spectrum", "method": {"name": "r²SCAN, from the harmonic vibrations at Γ and the Born charges", "program": "dft", "known_error": "In our tests of r²SCAN on 200 measured infrared and Raman lines of 41 crystals, half of the frequencies were within 1.6% and nine in ten within 7%, soft ones worst, but no intensity was compared with a measurement."}, "notes": ["By symmetry, the optical modes are 26A + 26E, seen in both Raman and infrared spectra.", "Only a few kinds of bond are examined in naming a mode's motion, so it may also stretch others.", "The lines are at their harmonic, transverse frequencies. Stability away from Γ wasn't calculated. Intensities are areas, averaged over directions and for a mole of the formula as it's written. A relative one has the largest as 100. Brackets give the direction of the field that is absorbed. Only the main shares of the kinetic energy are given.", "Harmonic stretches of bonds to H lie several per cent above the real ones.", "r²SCAN can greatly overstate the polar distortion of a salt of Pb or Bi, and the frequencies and the static permittivity may then be well off.", "The values leave out spin–orbit coupling.", "The remaining notes are on the crystal's structure and ground state.", "With spin–orbit coupling a gap in r²SCAN is usually too narrow, so it needn't be nearer the real one than the gap without."], "caution": "Some of these results are doubtful; see the notes after them.", "structure": {"cell": {"a": 6.688, "c": 6.681}, "sites": [["Bi", "3a", 0.0505, 0.4328, 0], ["H", "3a", 0.5681, 0.2388, 1.0093], ["B", "3a", 0.1105, 0.103, 0.402], ["B", "3a", 0.3899, 0, 0.2156], ["O", "3a", 0.0125, 0.0677, 0.9293], ["O", "3a", 0.1335, 0.3353, 0.4081], ["O", "3a", 0.144, 0.5765, 0.6929], ["O", "3a", 0.3405, 0.1487, 0.3438], ["O", "3a", 0.5455, 0.3968, 0.7694]], "relaxed_in": "r²SCAN", "starting_structure": "a calculated one from the Materials Cloud three-dimensional crystals database, as copied in the data set Massive Atomic Diversity"}, "values": {"infrared_active_lines": 52, "strongest_line_cm-1": 1016, "its_intensity_km_per_mol": 1176, "total_intensity_km_per_mol": 9202, "highest_polar_longitudinal_frequency_cm-1": 3577, "lines": [{"frequency_cm-1": 56, "symmetry": "A (∥ c)", "relative_intensity": 0, "raman_active": true, "kinetic_energy": "Bi 89%"}, {"frequency_cm-1": 62, "symmetry": "E (⊥ c)", "relative_intensity": 4, "raman_active": true, "kinetic_energy": "Bi 85%"}, {"frequency_cm-1": 82, "symmetry": "A (∥ c)", "relative_intensity": 6, "raman_active": true, "kinetic_energy": "Bi 64%, O 31%"}, {"frequency_cm-1": 100, "symmetry": "E (⊥ c)", "relative_intensity": 9, "raman_active": true, "kinetic_energy": "Bi 75%, O 22%"}, {"frequency_cm-1": 119, "symmetry": "E (⊥ c)", "relative_intensity": 2, "raman_active": true, "kinetic_energy": "O 70%, Bi 23%"}, {"frequency_cm-1": 120, "symmetry": "A (∥ c)", "relative_intensity": 6, "raman_active": true, "kinetic_energy": "O 71%, Bi 21%"}, {"frequency_cm-1": 147, "symmetry": "E (⊥ c)", "relative_intensity": 46, "raman_active": true, "kinetic_energy": "O 51%, Bi 39%"}, {"frequency_cm-1": 159, "symmetry": "A (∥ c)", "relative_intensity": 6, "raman_active": true, "kinetic_energy": "O 54%, Bi 43%"}, {"frequency_cm-1": 181, "symmetry": "A (∥ c)", "relative_intensity": 2, "raman_active": true, "kinetic_energy": "O 84%"}, {"frequency_cm-1": 192, "symmetry": "A (∥ c)", "relative_intensity": 2, "raman_active": true, "kinetic_energy": "O 88%"}, {"frequency_cm-1": 210, "symmetry": "E (⊥ c)", "relative_intensity": 4, "raman_active": true, "kinetic_energy": "O 90%"}, {"frequency_cm-1": 249, "symmetry": "E (⊥ c)", "relative_intensity": 0, "raman_active": true, "kinetic_energy": "O 85%"}, {"frequency_cm-1": 287, "symmetry": "A (∥ c)", "relative_intensity": 1, "raman_active": true, "kinetic_energy": "O 89%"}, {"frequency_cm-1": 295, "symmetry": "E (⊥ c)", "relative_intensity": 0, "raman_active": true, "kinetic_energy": "O 91%"}, {"frequency_cm-1": 312, "symmetry": "A (∥ c)", "relative_intensity": 2, "raman_active": true, "kinetic_energy": "O 88%"}, {"frequency_cm-1": 324, "symmetry": "E (⊥ c)", "relative_intensity": 4, "raman_active": true, "kinetic_energy": "O 90%"}, {"frequency_cm-1": 369, "symmetry": "A (∥ c)", "relative_intensity": 0, "raman_active": true, "kinetic_energy": "O 94%"}, {"frequency_cm-1": 375, "symmetry": "E (⊥ c)", "relative_intensity": 4, "raman_active": true, "kinetic_energy": "O 93%"}, {"frequency_cm-1": 381, "symmetry": "A (∥ c)", "relative_intensity": 0, "raman_active": true, "kinetic_energy": "O 90%"}, {"frequency_cm-1": 465, "symmetry": "E (⊥ c)", "relative_intensity": 3, "raman_active": true, "kinetic_energy": "O 88%"}, {"frequency_cm-1": 475, "symmetry": "A (∥ c)", "relative_intensity": 6, "raman_active": true, "kinetic_energy": "O 88%"}, {"frequency_cm-1": 526, "symmetry": "E (⊥ c)", "relative_intensity": 0, "raman_active": true, "kinetic_energy": "O 90%"}, {"frequency_cm-1": 539, "symmetry": "A (∥ c)", "relative_intensity": 0, "raman_active": true, "kinetic_energy": "O 80%, B 18%"}, {"frequency_cm-1": 549, "symmetry": "E (⊥ c)", "relative_intensity": 6, "raman_active": true, "kinetic_energy": "O 87%"}, {"frequency_cm-1": 591, "symmetry": "A (∥ c)", "relative_intensity": 18, "raman_active": true, "kinetic_energy": "O 85%"}, {"frequency_cm-1": 595, "symmetry": "E (⊥ c)", "relative_intensity": 0, "raman_active": true, "kinetic_energy": "O 79%, B 17%"}, {"frequency_cm-1": 624, "symmetry": "A (∥ c)", "relative_intensity": 1, "raman_active": true, "kinetic_energy": "O 79%, B 19%"}, {"frequency_cm-1": 647, "symmetry": "A (∥ c)", "relative_intensity": 4, "raman_active": true, "kinetic_energy": "O 71%, B 21%"}, {"frequency_cm-1": 651, "symmetry": "E (⊥ c)", "relative_intensity": 2, "raman_active": true, "kinetic_energy": "O 70%, B 27%"}, {"frequency_cm-1": 699, "symmetry": "E (⊥ c)", "relative_intensity": 0, "raman_active": true, "kinetic_energy": "O 83%, B 16%"}, {"frequency_cm-1": 708, "symmetry": "A (∥ c)", "relative_intensity": 0, "raman_active": true, "kinetic_energy": "O 80%"}, {"frequency_cm-1": 725, "symmetry": "A (∥ c)", "relative_intensity": 10, "raman_active": true, "kinetic_energy": "H 75%, O 19%", "motion": "turns OH groups"}, {"frequency_cm-1": 745, "symmetry": "E (⊥ c)", "relative_intensity": 27, "raman_active": true, "kinetic_energy": "O 57%, B 23%, H 21%"}, {"frequency_cm-1": 769, "symmetry": "E (⊥ c)", "relative_intensity": 32, "raman_active": true, "kinetic_energy": "H 59%, O 30%", "motion": "turns OH groups"}, {"frequency_cm-1": 838, "symmetry": "E (⊥ c)", "relative_intensity": 48, "raman_active": true, "kinetic_energy": "O 46%, B 45%", "motion": "stretches B–O"}, {"frequency_cm-1": 845, "symmetry": "A (∥ c)", "relative_intensity": 15, "raman_active": true, "kinetic_energy": "O 56%, B 37%", "motion": "stretches B–O"}, {"frequency_cm-1": 899, "symmetry": "A (∥ c)", "relative_intensity": 14, "raman_active": true, "kinetic_energy": "B 68%, O 30%", "motion": "stretches B–O"}, {"frequency_cm-1": 902, "symmetry": "E (⊥ c)", "relative_intensity": 45, "raman_active": true, "kinetic_energy": "B 50%, O 45%", "motion": "stretches B–O"}, {"frequency_cm-1": 912, "symmetry": "A (∥ c)", "relative_intensity": 74, "raman_active": true, "kinetic_energy": "B 55%, O 44%", "motion": "stretches B–O"}, {"frequency_cm-1": 927, "symmetry": "E (⊥ c)", "relative_intensity": 35, "raman_active": true, "kinetic_energy": "O 56%, B 43%", "motion": "stretches B–O"}, {"frequency_cm-1": 933, "symmetry": "A (∥ c)", "relative_intensity": 43, "raman_active": true, "kinetic_energy": "B 52%, O 48%", "motion": "stretches B–O"}, {"frequency_cm-1": 970, "symmetry": "E (⊥ c)", "relative_intensity": 80, "raman_active": true, "kinetic_energy": "B 60%, O 38%", "motion": "stretches B–O"}, {"frequency_cm-1": 982, "symmetry": "A (∥ c)", "relative_intensity": 22, "raman_active": true, "kinetic_energy": "B 86%", "motion": "stretches B–O"}, {"frequency_cm-1": 989, "symmetry": "A (∥ c)", "relative_intensity": 4, "raman_active": true, "kinetic_energy": "B 79%, O 21%", "motion": "stretches B–O"}, {"frequency_cm-1": 1016, "symmetry": "E (⊥ c)", "relative_intensity": 100, "raman_active": true, "kinetic_energy": "B 82%, O 17%", "motion": "stretches B–O"}, {"frequency_cm-1": 1060, "symmetry": "E (⊥ c)", "relative_intensity": 21, "raman_active": true, "kinetic_energy": "B 68%, O 27%", "motion": "stretches B–O"}, {"frequency_cm-1": 1073, "symmetry": "A (∥ c)", "relative_intensity": 6, "raman_active": true, "kinetic_energy": "B 50%, O 49%", "motion": "stretches B–O"}, {"frequency_cm-1": 1116, "symmetry": "E (⊥ c)", "relative_intensity": 6, "raman_active": true, "kinetic_energy": "B 56%, O 42%", "motion": "stretches B–O"}, {"frequency_cm-1": 1241, "symmetry": "E (⊥ c)", "relative_intensity": 8, "raman_active": true, "kinetic_energy": "H 77%", "motion": "turns OH groups"}, {"frequency_cm-1": 1246, "symmetry": "A (∥ c)", "relative_intensity": 0, "raman_active": true, "kinetic_energy": "H 84%", "motion": "turns OH groups"}, {"frequency_cm-1": 3524, "symmetry": "A (∥ c)", "relative_intensity": 29, "raman_active": true, "kinetic_energy": "H 94%", "motion": "stretches O–H"}, {"frequency_cm-1": 3574, "symmetry": "E (⊥ c)", "relative_intensity": 22, "raman_active": true, "kinetic_energy": "H 94%", "motion": "stretches O–H"}]}, "ground_state": {"method": "r²SCAN", "program": "dft", "energy_above_hull_meV_per_atom": 5, "magnetic_order": "none"}, "notes_on_the_results": {"notes": ["The second strongest line, at 970 cm⁻¹, is 80% as strong as the strongest, so a small error could make them change places.", "The Born charges, as means over directions and each element's atoms, are 4.48 for Bi, 0.55 for H, 2.57 for B and −2.04 for O. A line's dipole needn't follow from the mean Born charges, since their principal values run from 1.95 to 3.16 for B and from −3.14 to −0.91 for O.", "The remaining notes are on the crystal's structure and ground state.", "Without spin–orbit coupling, a wide gap in r²SCAN of an oxide of Bi is typically within about 10% of the measured edge of absorption."]}, "run_times": {"this_property": ["r²SCAN DFPT Γ-point phonons, permittivity and Born charges with their ground state (27 atoms, 4×4×4 k-mesh, further k-points of its own for the field's response): 65 s on 16 vCPUs (AMD EPYC)."]}}